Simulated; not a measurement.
{"formula": "NaTl2BiF6", "space_group": "P2_1/c", "property": "Bader charges", "method": {"name": "r²SCAN, with Bader's analysis of the density", "program": "our DFT code", "known_error": "In our tests on over 100 crystals, our DFT code's and VASP's mean charges of an element differed by 0.01 e in the median, and by about 0.3 e at most, in perchlorates, where our DFT code's match a calculation with all the electrons."}, "notes": ["A Bader charge is not an oxidation state: in a salt it's usually smaller, and in an alloy it also counts how the atoms share the space.", "Our own script averages the atoms' charges, and gives any maximum of the density on a bond between two like atoms of a non-metal or metalloid to those atoms.", "The values leave out spin–orbit coupling.", "The remaining notes are on the crystal's structure and ground state.", "Without spin–orbit coupling, the gap in r²SCAN of a compound of Pb, Bi or Po can be far wider than the real one, as it is in PbTe and Bi₂Te₃.", "With spin–orbit coupling a gap in r²SCAN is usually too narrow, so it needn't be nearer the real one than the gap without."], "values": {"mean_charges_e": {"Na": 0.91, "Tl": 0.87, "Bi": 2.2, "F": -0.81}, "mean_basin_volumes_Å3": {"Na": 7.9, "Tl": 29.0, "Bi": 16.8, "F": 16.0}}, "structure": {"cell": {"a": 6.385, "b": 6.297, "c": 10.9, "beta": 125.29}, "sites": [["Na", "2a", 0, 0, 0], ["Tl", "4e", 0.2357, 0.0113, 0.7484], ["Bi", "2d", 0.5, 0, 0.5], ["F", "4e", 0.1986, 0.2396, 0.4565], ["F", "4e", 0.2166, 0.741, 0.455], ["F", "4e", 0.3234, 0.0099, 0.2509]], "relaxed_in": "r²SCAN", "starting_structure": "a calculated one from the Alexandria database"}, "ground_state": {"method": "r²SCAN", "program": "our DFT code", "energy_above_hull_meV_per_atom": 33, "magnetic_order": "none"}, "run_times": {"this_property": ["Our DFT code, r²SCAN single point with Bader charges (20 atoms, 120 k-points): 25 s on 16 vCPUs (Intel Xeon)."]}}